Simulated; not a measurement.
{"formula": "TmPtSb", "space_group": "F-43m", "property": "point defect", "of": {"defect": "N on Sb's site"}, "method": {"name": "r²SCAN supercell at one k-point, searched from several starting structures in PBEsol, corrected for its size, and set against HSE06's band edges", "program": "VASP 6.6.1, with our DFT code for the band edges and the permittivity, and pydefect 0.10.1 for the correction"}, "notes": ["Charges from +2 to −4 were calculated, in a supercell of 48 atoms whose images lie 11.3 Å apart. There, at one mean-value k-point, away from Γ, VASP relaxed 31 defect structures with PBEsol, and then, with r²SCAN, the best at each charge that the defect held. A relaxation stops, often at its first step in the second functional, once it is predicted to gain under 4 meV more in the first or 8 meV in the second, and that gain is counted. One that runs out of steps may have up to 50 meV left. The size correction (after Kumagai and Oba) uses a static permittivity of 16.8, from our DFT code's perturbation theory with r²SCAN. That functional gives this crystal a direct gap of only 0.29 eV, so the permittivity is a rough one, from a coarse k-mesh that avoids the points of high symmetry.", "N₂ is taken as no richer than at 1000 K and 1 bar, and all else is at 0 K.", "The remaining notes are on the crystal's structure and ground state.", "Tm is calculated as trivalent, with its 4f electrons held in the core, so their moment and levels are left out. Its PAW file is pslibrary's, regenerated with an added f projector that was set by agreement with VASP.", "Tm's empty 4f level may really lie below the conduction band, and narrow the gap.", "The ground state's band edges weren't searched for again with spin–orbit coupling, so its gap with that may be too wide. The ground state's two gaps alone don't show whether spin–orbit coupling has inverted the bands.", "With spin–orbit coupling a gap in r²SCAN is usually too narrow, unless the bands are inverted, so it needn't be nearer the real one than the gap without.", "The ground state's values with spin–orbit coupling are our DFT code's without it, plus the changes that VASP finds in r²SCAN, since our DFT code can't add it with our PAW files that hold 4f electrons in the core."], "caution": "Some of these results are doubtful; see the notes after them.", "structure": {"cell": {"a": 6.511}, "sites": [["Tm", "4a", 0, 0, 0], ["Pt", "4c", 0.25, 0.25, 0.25], ["Sb", "4b", 0.5, 0.5, 0.5]], "relaxed_in": "r²SCAN", "starting_structure": "a calculated one from the Materials Project"}, "values": {"host_band_gap_eV": 0.61, "stable_charges": [0, -1, -2], "further_charges_may_be_stable": true, "transition_levels": [{"charges": "0/-1", "above_valence_band_eV": null, "below_conduction_band_eV": null}, {"charges": "-1/-2", "above_valence_band_eV": 0.47, "below_conduction_band_eV": 0.14}], "formation_energy_with_fermi_level_at_valence_band_top_eV": {"0": null, "-1": 4.79, "-2": 5.26, "-3": 6.33}, "formation_energy_with_fermi_level_in_mid_gap_eV": 4.48, "growth_for_these_energies": {"favours_the_defect": "most", "chemical_potentials_from_elements_at_0_K_eV": {"N": -1.19, "Sb": -0.53}, "in_equilibrium_with": ["solid TmN from the Materials Project", "solid PtSb₂ from the Materials Project", "solid TmPt₃ from the Materials Project"]}, "unpaired_electrons": {"-1": 1, "-2": 0}}, "ground_state": {"method": "r²SCAN", "program": "our DFT code", "energy_above_hull_meV_per_atom": 0, "magnetic_order_without_4f_moments": "none"}, "notes_on_the_results": {"notes": ["Aligned by the mean electrostatic potential, HSE06's valence-band top lies 0.14 eV below r²SCAN's, and its conduction-band bottom 0.19 eV above r²SCAN's, whose gap is 0.28 eV with the supercell's settings. These values leave out spin–orbit coupling, which narrows the ground state's gap by 0.23 eV. The 4f electrons of Tm are held in the core, so any band edge, level or trapping that they would bring is left out. Unless it is said below, a deep level stays put while those edges move, so its depth changes by that edge's shift.", "The level (0/−1) isn't given: a further hole may well be held like the one before it, but this method can't show how deeply. It isn't known whether the defect can turn positive.", "At a charge of −1, with one unpaired electron and 67% of the atoms' spin on four Tm, one Pt and one N, it has 3 Tm at 2.21 Å and 1 Pt at 2.94 Å, where Sb had 4 Pt at 2.82 Å and 6 Tm at 3.26 Å (of which 3 Tm are now 4.17 to 4.23 Å away and 3 Pt are now 3.06 to 4.39 Å away), and lies 1.4 Å off the site. At a charge of −2, it has 3 Tm at 2.18 Å and 1 Pt at 2.99 Å, where Sb had 4 Pt at 2.82 Å and 6 Tm at 3.26 Å (of which 3 Tm are now 4.25 to 4.30 Å away and 3 Pt are now 3.07 to 4.43 Å away), and lies 1.5 Å off the site.", "That near the conduction-band bottom, and at so high a charge, (−1/−2) may not lie in the gap at all, given the error of the correction for the cell's size.", "These further numbers aren't settled. By r²SCAN's own states, at +2, +1, 0, −1, −2, −3 and −4, (0/−1) lies 0.20 eV inside the valence band. A carrier in a wide orbital is counted from its band edge there, and moves with it from r²SCAN to HSE06. The energy of so spread a hole depends on the cell. At its one k-point, the perfect crystal's highest filled level lies 0.60 eV below the valence-band top.", "These numbers aren't settled, and are only for information. With the Fermi level at the valence-band top, the formation energy came out at 4.77 eV or less at a charge of 0. A bound isn't a run's energy, but that of the next charge with a weakly bound carrier added.", "With the Fermi level at the valence-band top, the formation energy is 6.52 eV at a charge of +2, 5.80 eV at +1 and 7.51 eV at −4. By these runs those charges are never stable, and in a larger cell the defect may not keep them.", "At a charge of −3, where it isn't stable, the last carriers may be the band's own, which only so small a cell holds near the defect. The size correction reaches 1.5 eV, so the energy at a charge of −3 is less sure. The level (−1/−2) lies inside r²SCAN's own conduction band, and would leave the gap if it moved with that edge to HSE06's. An electron that might trap itself beside it wasn't sought. Only the nearest neighbours are listed, so longer bonds may be left out.", "The remaining notes are on the crystal's structure and ground state.", "Without spin–orbit coupling, a narrow gap in r²SCAN of a compound of Sb, Te, Hg or Tl can be too wide as well as too narrow."], "on_the_method": {"known_error": "This sort of defect wasn't checked systematically, but donors' levels deeper than 0.1 eV were 0.4 eV from measured ones on average, and anion vacancies' 0.6 eV; formation energies were 0.5 eV off for Schottky and Frenkel pairs, nearly all in halides, and a like calculation of neutral oxygen vacancies was 0.8 eV off."}}, "run_times": {"this_property": ["Our DFT code, r²SCAN single point (3 atoms, 5×5×5 k-mesh): 4 s on 4 vCPUs (AMD EPYC).", "Our DFT code, HSE06 single point (3 atoms, 6×6×6 k-mesh): 12 s on 16 vCPUs (AMD EPYC).", "Our DFT code, HSE06 single point with band energies (3 atoms, 6×6×6 k-mesh, bands at 2 k-points): 25 s on 16 vCPUs (AMD EPYC).", "Our DFT code, r²SCAN single point with band energies (3 atoms, 7×7×7 k-mesh, bands at 4 k-points): 5 s on 4 vCPUs (AMD EPYC).", "Our DFT code, r²SCAN DFPT permittivity and Born charges with their ground state (3 atoms, 5×5×5 k-mesh): 31 s on 4 vCPUs (AMD EPYC).", "Our DFT code, r²SCAN DFPT Γ-point phonons with their ground state (3 atoms, 5×5×5 k-mesh): 48 s on 4 vCPUs (AMD EPYC).", "pydefect, finite-size charge corrections, 35 runs: 2 to 3 s each on 4 vCPUs, summing to 76 s.", "Its runs, timed or not, include those on the perfect crystal, and any on an element, but not those behind its hull of competing phases."]}}